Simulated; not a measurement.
{"formula": "CsNaAg2I4", "space_group": "I222", "property": "refractive index and optical absorption", "method": {"name": "r²SCAN+rVV10 by independent particles, moved to HSE06's gap, without excitons, local fields, phonons or spin–orbit coupling", "program": "dft", "known_error": "In our tests on 54 crystals with direct gaps over 1.2 eV, it missed the refractive index measured below the gap by 3% on average, while Abbe numbers were about a quarter too high, and absorption near the edge was often only half the measured."}, "notes": ["If p, d or f levels of I form a band edge, spin–orbit coupling mixes them, which can brighten a weak or forbidden transition, though not one that parity forbids, and can shrink the spread between polarisations.", "The onsets share the error of HSE06's gap. In our tests on 80 compounds of Cu or Ag, HSE06 missed the measured gap by 0.35 eV on average, and was usually too narrow.", "Coordinates of k are in the reciprocal axes of the conventional cell.", "The remaining notes are on the crystal's structure and ground state.", "r²SCAN+rVV10 puts Cu's and Ag's filled d levels too high, so such a compound's gap is typically 1 to 2 eV too narrow, and can close."], "caution": "Some of these results are doubtful; see the notes after them.", "values": {"refractive_index_at_long_wavelengths": 1.95, "electronic_permittivity": 3.79, "refractive_index_at_589_nm": 2.02, "refractive_index_at_589_nm_by_polarisation": {"along a": 2.08, "along b": 2.04, "along c": 1.94}, "birefringence_at_long_wavelengths": 0.125, "birefringence_at_589_nm": 0.14, "abbe_number": 17, "onset_of_direct_absorption_at_1_per_μm_eV": 3.96, "onset_above_band_gap_eV": 0.86, "onset_of_direct_absorption_at_10_per_μm_eV": 4.15, "direct_absorption_at_589_nm_per_μm": 0, "efficiency_of_an_ideal_solar_cell_0.5_μm_thick_by_direct_absorption_percent": 0.0}, "structure": {"cell": {"a": 7.938, "b": 8.772, "c": 9.18}, "sites": [["Cs", "2a", 0, 0, 0], ["Na", "2c", 0, 0, 0.5], ["Ag", "4j", 0, 0.5, 0.1582], ["I", "8k", 0.2407, 0.1919, 0.3175]], "relaxed_in": "r²SCAN+rVV10", "starting_structure": "a calculated one from the Alexandria database"}, "ground_state": {"method": "r²SCAN+rVV10", "program": "dft", "energy_above_hull_meV_per_atom": 68, "magnetic_order": "none"}, "notes_on_the_results": {"notes": ["Every transition is moved up by 0.70 eV, which makes the least direct gap 3.95 eV, as in HSE06. The band gap in HSE06 is 3.10 eV, and without phonons nothing is absorbed between the two.", "The transition across r²SCAN+rVV10's least direct gap, at a point near k = (0, 0, 0.56), is weak: its Kane energy 2|p|²/m is 0.42 eV, as a mean over polarisations (0.00 along a, 0.00 along b and 1.3 along c). The first transition at that point whose mean Kane energy is 1 eV or more lies 0.95 eV higher.", "Some polarisation reaches 1 per μm at 3.95 eV, and at 4.04 eV all of them do, a spread of 0.10 eV. By axis, it is first reached at 4.04 eV along a, 4.03 eV along b and 3.95 eV along c.", "Up to 11 eV, the mean ε₂, smoothed by 0.1 eV, has peaks of 3.6 at 4.4 eV, 3.1 at 4.9 eV, 4.5 at 6.0 eV and 5.2 at 7.8 eV.", "Sunlight (AM1.5G) offers 1.3 mA/cm² above the band gap of 3.10 eV, of which a film 500 nm thick on a mirror, with no reflection at its front, absorbs 0.0 by direct transitions. With only the radiative loss of a perfect absorber with that gap, a film's efficiency would be 0.0%. With so indirect a gap a real film also absorbs with a phonon's help, as silicon does, and could be far more efficient.", "Spin–orbit coupling, which is left out, narrows the least direct gap by 0.25 eV, and may move the onsets by as much."]}, "run_times": {"this_property": ["HSE06 single point with band energies (8 atoms, 3×3×3 k-mesh, bands at 3 k-points): 38 s on 16 vCPUs (Intel Xeon).", "r²SCAN+rVV10 single point with independent-particle optics (8 atoms, 4×4×4 k-mesh, 116 bands, k·p interpolation between the k-points): 82 s on 4 vCPUs (Intel Xeon).", "r²SCAN+rVV10 single point with independent-particle optics (8 atoms, 4×4×4 k-mesh, 1 k-point for the optics, 22 empty bands): 54 s on 4 vCPUs (Intel Xeon).", "Together these used 19 vCPU-minutes."]}}